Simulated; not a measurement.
{"formula": "Bi2Ru2O7", "space_group": "Fd-3m", "property": "core-level shift in X-ray photoemission", "of": {"line": "O 1s", "reference": "IrO₂, in space group 136"}, "method": {"name": "r²SCAN without spin–orbit coupling, with a core electron lifted to the Fermi level on one atom in a supercell of 88 atoms, and the valence electrons relaxed (ΔSCF). Our own script subtracts the reference crystal's result", "program": "VASP 6.6.1", "known_error": "Our only tests on magnets were ten lines of Fe, Co, Ni, NiO, Co₃Sn₂S₂, CuBi₂O₄ and VN (to which r²SCAN gives moments), of which divalent Cu's lay 1.5 eV below the measured one, and the others from 0.7 below to 0.4 above, while in ionic oxides without moments most lines were about 1 eV too high."}, "notes": ["The spins were started in the crystal's antiferromagnetic order. The reference, IrO₂, is calculated with no moments allowed, so any shift includes what the moments themselves do.", "The sites of O are numbered as the structure lists them, and a value without a site is the mean over its atoms.", "A positive shift is a higher binding energy than the reference's. The initial-state part is from the level's depth in the ground state, and the screening part is positive where the hole is screened less well than in the reference. Satellites, vibrations and surfaces are left out.", "The level's depth is from the crystal's own cell, and the screening part from two runs of the supercell with the same settings, with the hole and without. There the hole's atom is a species of its own, and the others may have softer PAW files.", "The reference was calculated at its measured structure.", "The remaining notes are on the crystal's structure and ground state.", "Without a U, r²SCAN can turn an insulating oxide or halide with moments into a metal.", "The magnetic orders were compared without spin–orbit coupling, which is strong on Ru, and can change which is lowest.", "r²SCAN can give a metal moments that are too large, or that the real one lacks, and can choose the wrong order."], "caution": "Some of these results are doubtful; see the notes after them.", "values": {"binding_energy_from_the_fermi_level_eV": 529.3, "binding_energy_shift_eV": -0.7, "initial_state_part_eV": -0.78, "screening_part_eV": 0.09, "binding_energy_from_the_fermi_level_by_site_eV": {"O1": 529.62, "O2": 529.25}, "binding_energy_shift_by_site_eV": {"O1": -0.38, "O2": -0.75}, "initial_state_part_by_site_eV": {"O1": -0.86, "O2": -0.77}, "screening_part_by_site_eV": {"O1": 0.47, "O2": 0.02}, "counted_from": "the Fermi level", "reference_counted_from": "the Fermi level"}, "structure": {"origin_choice": 2, "cell": {"a": 10.333}, "sites": [["Bi", "16c", 0, 0, 0], ["Ru", "16d", 0.5, 0.5, 0.5], ["O", "8a", 0.125, 0.125, 0.125], ["O", "48f", 0.4221, 0.125, 0.125]], "relaxed_in": "r²SCAN", "starting_structure": "a calculated one from the Materials Project"}, "ground_state": {"method": "r²SCAN", "program": "our DFT code", "energy_above_hull_meV_per_atom": 8, "magnetic_order": "antiferromagnetic"}, "notes_on_the_results": {"notes": ["A magnetic oxide or halide that has no gap here may be a false metal, whose orbitals can rearrange throughout the supercell once the hole lowers the symmetry, and so make the hole too cheap. A cell of 22 atoms gives the same cost within 0.2 eV, which shows no sign of such a rearrangement. It doesn't tell whether the real crystal has a gap.", "The remaining notes are on the crystal's structure and ground state.", "One compound that might be among its lowest competing phases, Bi₁₅Ru₁₆O₅₅ (from the Materials Project, space group Cm, with 172 atoms in its primitive cell), went uncalculated, so the energy above the hull may be too low.", "In its magnetic order, a distortion shifts atoms by up to 0.01 Å, which is averaged out in the structure that is given."]}, "run_times": {"this_property": ["VASP, r²SCAN ground state with its core levels, 2 runs: 61 s (6 atoms, 1,408 k-points) and 13 min (22 atoms, 7×7×7 k-mesh, spin-polarised) on 16 vCPUs (AMD EPYC).", "VASP, r²SCAN ΔSCF core-level binding energy from a ground state and a core-hole run, 5 runs: from 2.6 min (22 atoms, 75 k-points, spin-polarised) to 24 min (88 atoms, 3×3×3 k-mesh, spin-polarised) on 16 vCPUs, summing to 69 min.", "Together these used 22 vCPU-hours.", "Its runs, timed or not, include those on its reference."]}}